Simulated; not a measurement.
{"formula": "C4H14CaN2O7", "space_group": "P-1", "property": "Seebeck coefficient against doping and temperature", "of": {"carriers": "electrons"}, "method": {"name": "Boltzmann equation at a constant relaxation time, on r²SCAN's bands with spin–orbit coupling and without rVV10", "program": "The DFT code and BoltzTraP2 26.3.1", "known_error": "In our only tests with gaps over 1 eV in r²SCAN, on three oxides and TiCoSb, whose gaps reach 2.2 eV, it fell short of all 14 measured coefficients, typically by a third. Our checks add no k-points between the lines that a note describes, so a value can occasionally be off by several times what they show, above all where many bands cross near an edge, as in a supercell."}, "notes": ["Each mass is that of one parabolic band with as many electrons and the same conductivity or Seebeck coefficient.", "While one sign of carrier conducts, the coefficient depends on how the relaxation time changes with energy, and not on its length. The second set of values has scattering in proportion to the density of states, which in doped crystals missed measurements by more, nearly always falling short, and sometimes had the wrong sign.", "The highest power factor is sought among the dopings of 10¹⁷ to 10²¹ per cm³ that give the coefficient the carriers' own sign, and leave the Fermi level within 0.5 eV of the gap.", "Doping only moves the Fermi level in the static crystal's bands, which is crude at 10²¹ per cm³. Phonon drag and polarons are left out, and whether the crystal can be so doped or so heated isn't calculated.", "The remaining notes are on the crystal's structure and ground state.", "The gap in r²SCAN+rVV10 is typically 20 to 30% too narrow, by our tests."], "caution": "Some of these results are doubtful; see the notes after them.", "values": {"net_doping_per_cm3": [1e+18, 1e+19, 1e+20, 1e+21], "seebeck_coefficient_microvolt_per_K": {"300 K": [-662, -464, -266, -72], "600 K": [-708, -510, -311, -105], "900 K": [-728, -530, -330, -123]}, "seebeck_coefficient_with_scattering_by_density_of_states_microvolt_per_K": {"300 K": [-663, -465, -274, -105], "600 K": [-734, -535, -337, -132], "900 K": [-748, -550, -350, -137]}, "seebeck_coefficient_by_axis_microvolt_per_K": {"best conducting": {"300 K": [-672, -473, -276, -78], "600 K": [-715, -517, -318, -108], "900 K": [-731, -533, -333, -123]}, "second": {"300 K": [-633, -434, -234, -26], "600 K": [-670, -472, -272, -69], "900 K": [-698, -500, -301, -105]}, "third": {"300 K": [-581, -383, -184, 0], "600 K": [-647, -449, -252, -96], "900 K": [-776, -578, -388, -283]}}, "conductivity_over_relaxation_time_1e18_per_ohm_m_s": {"300 K": [0.007, 0.07, 0.68, 5.9], "600 K": [0.0061, 0.061, 0.61, 5.5], "900 K": [0.0056, 0.056, 0.56, 5.1]}, "conductivity_over_relaxation_time_by_axis_1e18_per_ohm_m_s": {"best conducting": {"300 K": [0.017, 0.17, 1.6, 16], "600 K": [0.016, 0.16, 1.6, 15], "900 K": [0.015, 0.15, 1.5, 14]}, "second": {"300 K": [0.0038, 0.038, 0.36, 1.9], "600 K": [0.0025, 0.025, 0.24, 1.6], "900 K": [0.002, 0.02, 0.19, 1.4]}, "third": {"300 K": [0.0005, 0.0049, 0.043, 0.13], "600 K": [0.00024, 0.0024, 0.022, 0.12], "900 K": [0.0002, 0.002, 0.02, 0.18]}}, "fermi_level_above_the_conduction_band_bottom_eV": {"300 K": [-0.14, -0.08, -0.02, 0.08], "600 K": [-0.33, -0.21, -0.09, 0.08], "900 K": [-0.52, -0.34, -0.16, 0.06]}, "conductivity_mass_in_electron_masses": {"300 K": [4.0, 4.1, 4.1, 4.8], "600 K": [4.6, 4.6, 4.6, 5.1], "900 K": [5.0, 5.0, 5.1, 5.5]}, "seebeck_mass_in_electron_masses": {"300 K": [3.7, 3.7, 3.6, 2.5], "600 K": [2.6, 2.6, 2.6, 1.9], "900 K": [2.1, 2.0, 2.0, 1.6]}, "highest_power_factor_over_relaxation_time_1e10_W_per_m_K2_s": {"300 K": 5.9, "600 K": 8.4, "900 K": 9.5}, "doping_at_that_power_factor_per_cm3": {"300 K": 3e+20, "600 K": 4e+20, "900 K": 5e+20}, "seebeck_coefficient_at_that_power_factor_microvolt_per_K": {"300 K": -178, "600 K": -186, "900 K": -191}, "gap_of_these_bands_eV": 5.07}, "structure": {"cell": {"a": 5.936, "b": 9.491, "c": 9.144, "alpha": 82.14, "beta": 88.54, "gamma": 76.95}, "sites": [["Ca", "2i", 0.2181, 0.1137, 0.3866], ["C", "2i", 0.1108, 0.8863, 0.8977], ["C", "2i", 0.0331, 0.2186, 0.0327], ["C", "2i", 0.1628, 0.4727, 0.2847], ["C", "2i", 0.4211, 0.4066, 0.3055], ["O", "2i", 0.0628, 0.9438, 0.7657], ["O", "2i", 0.1526, 0.8622, 0.4708], ["O", "2i", 0.2705, 0.9088, 0.9717], ["O", "2i", 0.4006, 0.7708, 0.2349], ["O", "2i", 0.3936, 0.056, 0.6354], ["O", "2i", 0.4412, 0.5176, 0.7484], ["O", "2i", 0.4782, 0.2792, 0.3747], ["N", "2i", -0.0237, 0.619, 0.6334], ["N", "2i", 0.2566, 0.1893, 0.1072], ["H", "2i", -0.0656, 0.3282, 0.048], ["H", "2i", 0.1296, 0.5854, 0.3099], ["H", "2i", -0.0268, 0.6097, 0.5242], ["H", "2i", 0.2033, 0.824, 0.3778], ["H", "2i", 0.1455, 0.5869, 0.668], ["H", "2i", 0.124, 0.4823, 0.1669], ["H", "2i", 0.0449, 0.2127, 0.9138], ["H", "2i", 0.2758, 0.8063, 0.5413], ["H", "2i", 0.2753, 0.0154, 0.6968], ["H", "2i", 0.3451, 0.8172, 0.134], ["H", "2i", 0.3406, 0.2698, 0.0731], ["H", "2i", 0.4379, 0.1302, 0.6879], ["H", "2i", 0.3595, 0.0992, 0.0721], ["H", "2i", 0.4601, 0.665, 0.2324]], "relaxed_in": "r²SCAN+rVV10", "starting_structure": "a measured one from the Crystallography Open Database"}, "ground_state": {"method": "r²SCAN+rVV10", "program": "dft", "energy_above_hull_meV_per_atom": 76, "magnetic_order": "none"}, "notes_on_the_results": {"notes": ["The bands have a gap of 5.07 eV, against a gap of 5.07 eV without spin–orbit coupling.", "Within 0.3 eV of their bottom, the conduction bands have minima at the zone-boundary point k = (0, 0.5, 0) (one valley). Here k is in the reciprocal axes of the conventional cell. Valleys with a barrier of under 15 meV between them count as one. Where two bands cross, the interpolation can make the crossing look like a valley.", "The sums count the calculated bands' states within 1.2 eV of the band edges, with BoltzTraP2's limit on the Fermi function's argument (fd._FD_XMAX) set to 60. For the second set, our script finds the mean squared velocity at each energy in bins of 0.005 meV, on up to eight randomly shifted k-meshes.", "BoltzTraP2 interpolated the bands from 1,108 k-points that symmetry leaves distinct, and misses further points near the edges by about 1 meV. The crystal's lattice planes lie up to 9.2 Å apart, so each k-point near a band edge was put on a line of 16 across the zone, at right angles to those planes. As a check, the sums were repeated with lines of half as many, and with a Fourier series that is smoother from one line to the next, each time with other random shifts. That changes the given tables of Seebeck coefficients and conductivities by 1% or less, with a coefficient's size taken as at least 86 μV/K and at most 500.", "The values without an axis are for grains of all orientations side by side. In so low a symmetry the axes are the conductivity's principal ones, which are found anew at each doping and temperature. It can conduct under 5% as well along the third as it does at best, so the coefficient there is of little use.", "The remaining notes are on the crystal's structure and ground state.", "The crystal's relaxation moved far from the starting structure."]}, "run_times": {"this_property": ["r²SCAN single point, 2 runs (56 atoms): 8 s (24 k-points) and 25 s (84 k-points) on 16 vCPUs (AMD EPYC).", "r²SCAN single point with band energies, 3 runs (56 atoms, 24 k-points): from 10 s (bands at 15 k-points) to 26 s (bands at 85 k-points) on 16 vCPUs (AMD EPYC), summing to 56 s.", "r²SCAN+SOC single point with band energies, 2 runs (56 atoms, 24 k-points): 1.9 min (bands at 43 k-points) and 5.6 min (bands at 209 k-points) on 16 vCPUs (Intel Xeon).", "r²SCAN+SOC single point with band energies, 5 runs (56 atoms, 24 k-points): from 3.0 min to 5.7 min (both of those: bands at 180 k-points) on 16 vCPUs (Intel Xeon), summing to 25 min.", "BoltzTraP2, band interpolation and Boltzmann transport, 3 runs (56 atoms, 20 bands): from 27 s to 28 s (both of those: 1,108 irreducible k-points) on 4 vCPUs (AMD EPYC), summing to 82 s.", "BoltzTraP2, band interpolation and search for valleys (56 atoms, 20 bands, 212 irreducible k-points): 2 s on 4 vCPUs (Intel Xeon).", "Together these used 9.1 vCPU-hours."]}}